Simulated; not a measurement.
{"formula": "La3Si5", "space_group": "Cmcm", "property": "relaxed structure and formation energy", "method": {"name": "r²SCAN", "program": "dft", "known_error": "On alloys and other crystals with few anions or none in our tests, it missed measured formation enthalpies by 0.05 eV per atom and volumes by 1.5% on average. Its competing phases and elements may have used any of our builds. Put on one zero, their energies agreed within 0.13 meV per atom in nine of ten, but about one magnetic run in fifty ended in another state."}, "notes": ["A learned potential took the relaxation's first steps, and DFT finished it. No distortion of lower symmetry was looked for, except any that an order of spins or orbitals brings, so the crystal may be unstable against one.", "The hull is built from a list of measured and predicted phases of these elements, in the same method. Most of those were relaxed by a learned potential and then loosely by DFT, which in a few left the potential's cell as it was.", "The states at the Fermi level are averaged over about 0.1 eV.", "A label such as La1 counts that element's sites, in the structure's order.", "The formation energy is relative to double hcp La and diamond Si."], "values": {"formation_energy_eV_per_atom": -0.704, "energy_above_hull_meV_per_atom": 50, "cohesive_energy_eV_per_atom": 5.1, "band_gap_eV": 0.0, "states_at_fermi_level_per_eV_per_atom": 0.54, "unenhanced_sommerfeld_coefficient_mJ_per_K2_per_mol_of_atoms": 1.27, "density_g_per_cm3": 5.11, "volume_Å3_per_atom": 22.64, "magnetic_order": "none", "dimensions_of_bonding": 3, "is_polar": false, "nearest_neighbours_Å": {"Si–Si": 2.48, "La–Si": 3.05}, "neighbours": {"La1": "9 Si at 3.05 to 3.42 Å and 4 La at 3.88 Å", "La2": "10 Si at 3.10 to 3.30 Å and 7 La at 3.88 to 4.13 Å", "Si1": "4 Si (2 at 2.48 and 2 at 2.56 Å) and 5 La (4 at 3.16 and 1 at 3.22 Å)", "Si2": "3 Si (2 at 2.49 and 1 at 2.56 Å) and 6 La at 3.05 to 3.30 Å", "Si3": "3 Si (1 at 2.48 and 2 at 2.49 Å) and 6 La at 3.10 to 3.42 Å"}, "lowest_mixture_of_other_formulas": [{"formula": "La10Si17", "space_group": "Imm2", "share_of_atoms": 0.92, "formation_energy_eV_per_atom": -0.747, "structure_is_by_analogy": true}, {"formula": "La3Si4", "space_group": "Immm", "share_of_atoms": 0.08, "formation_energy_eV_per_atom": -0.783, "structure_is_from": "Alexandria"}], "energy_above_that_mixture_meV_per_atom": 46}, "structure": {"cell": {"a": 9.607, "b": 7.886, "c": 9.565}, "sites": [["La", "4c", 0, 0.1577, 0.25], ["La", "8e", 0.2911, 0, 0], ["Si", "4c", 0, 0.566, 0.25], ["Si", "8f", 0, 0.1978, 0.5671], ["Si", "8g", 0.1842, 0.7864, 0.25]], "relaxed_in": "r²SCAN", "before_relaxation": {"source": "a guess, made by putting other elements into another crystal's structure, and relaxing or resizing it with learned potentials", "space_group": "Cmcm", "cell": {"a": 9.654, "b": 7.768, "c": 9.603}, "sites": [["La", "4c", 0, 0.1631, 0.25], ["La", "8e", 0.2977, 0, 0], ["Si", "4c", 0, 0.572, 0.25], ["Si", "8f", 0, 0.1786, 0.566], ["Si", "8g", 0.1813, 0.7889, 0.25]]}}, "notes_on_the_results": {"notes": ["The crystal lies 50 meV per atom above another structure of this formula, one built by analogy with a form of Sm₃Ge₅, in space group P-62c. That structure has a formation energy of −0.753 eV per atom and 23.6 Å³ per atom, and is listed with 16 atoms in its primitive cell. On its own mesh of k-points, that structure's gap is zero in r²SCAN.", "No lower state came from starting with parallel or opposed spins."]}, "run_times": {"relaxation_and_ground_state": ["The learned potential PET-MAD, first guess at the structure, which DFT may not use (16 atoms): 9 s on 4 vCPUs (AMD EPYC).", "r²SCAN single point, 2 runs (16 atoms): 22 s (96 k-points, light settings) and 31 s (32 k-points, spin-polarised) on 4 vCPUs (Intel Xeon).", "r²SCAN single point, 10 runs: from 12 s to 34 s (both of those: 16 atoms, 96 k-points, spin-polarised, light settings) on 16 vCPUs (Intel Xeon), summing to 3.3 min.", "r²SCAN relaxation (16 atoms, 108 k-points, 7 steps): 25 s on 16 vCPUs (Intel Xeon).", "r²SCAN single point with band energies (16 atoms, 144 k-points, bands at 147 k-points): 43 s on 16 vCPUs (Intel Xeon).", "Together these used 75 vCPU-minutes."]}}